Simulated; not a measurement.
{"formula": "C8H10Cd2N4O10S", "space_group": "P-1", "property": "effective masses", "method": {"name": "r²SCAN+rVV10 without spin–orbit coupling or phonons, as the bare bands' conductivity masses, averaged over each edge's carriers at 300 K", "program": "The DFT code and BoltzTraP2 26.3.1"}, "notes": ["A carrier's mass is the harmonic mean over directions.", "The distance to the next band is the least at one k-point, among the states within 0.1 eV of the edge.", "A density-of-states mass gives the effective density of states at 300 K, and can lie under the conductivity mass where a band isn't parabolic.", "Values are capped at 50 mₑ. A heavier mass is only rough, and the interpolation's noise can make it far too light.", "Coordinates of k are in the reciprocal axes of the conventional cell.", "The remaining notes are on the crystal's structure and ground state.", "The gap in r²SCAN+rVV10 is typically 20 to 30% too narrow, by our tests."], "caution": "Some of these results are doubtful; see the notes after them.", "structure": {"cell": {"a": 6.296, "b": 7.497, "c": 17.023, "alpha": 86.6, "beta": 89.14, "gamma": 66.17}, "sites": [["Cd", "2i", 0.1579, -0.0282, 0.1913], ["Cd", "2i", 0.3118, 0.1079, 0.6773], ["C", "2i", 0.0857, 0.787, 0.4436], ["C", "2i", 0.1164, 0.2157, 0.0161], ["C", "2i", 0.1896, 0.2396, 0.4862], ["C", "2i", 0.1833, 0.6968, 0.5147], ["C", "2i", 0.1928, 0.8353, 0.3726], ["C", "2i", 0.3916, 0.9606, 0.8563], ["C", "2i", 0.435, 0.1388, 0.0813], ["C", "2i", 0.4461, 0.2512, 0.016], ["O", "2i", 0.0426, 0.458, 0.8347], ["O", "2i", 0.0636, 0.8906, 0.3109], ["O", "2i", 0.1026, 0.2536, 0.2552], ["O", "2i", 0.1059, 0.4362, 0.6936], ["O", "2i", 0.1989, 0.9509, 0.8617], ["O", "2i", 0.3041, 0.6621, 0.1468], ["O", "2i", 0.3103, 0.5787, 0.7726], ["O", "2i", 0.398, 0.8181, 0.3768], ["O", "2i", 0.4523, 0.0537, 0.8009], ["O", "2i", 0.5022, 0.7702, 0.6725], ["N", "2i", 0.0069, 0.6813, 0.5578], ["N", "2i", 0.1474, 0.1746, 0.5556], ["N", "2i", 0.2271, 0.1192, 0.0803], ["N", "2i", 0.2436, 0.2983, 0.9758], ["H", "2i", 0.0272, 0.605, 0.6115], ["H", "2i", 0.0505, 0.7728, 1.0039], ["H", "2i", 0.1904, 0.6041, 0.1569], ["H", "2i", 0.195, 0.3729, 0.9217], ["H", "2i", 0.3556, 0.2312, 0.4652], ["H", "2i", 0.3578, 0.6432, 0.5377], ["H", "2i", 0.3508, 0.2562, 0.3], ["H", "2i", 0.4481, 0.575, 0.1744], ["H", "2i", 0.4221, 0.7028, 0.0061], ["H", "2i", 0.4248, 0.7023, 0.7054], ["S", "2i", 0.0921, 0.5533, 0.7627]], "relaxed_in": "r²SCAN+rVV10", "starting_structure": "a measured one from the Crystallography Open Database"}, "values": {"electron_mass_mₑ": 7.2, "electron_masses_by_direction_mₑ": {"at 2° from a": 3.2, "at 15° from the normal to the ab plane": 16, "at 18° from the normal to the ac plane": 27}, "electron_mass_within_layers_mₑ": 5.7, "electron_density_of_states_mass_mₑ": 6.7, "effective_density_of_conduction_states_at_300_K_per_cm3": 4.4e+20, "conduction_bottom_at": "Γ", "distance_to_the_next_conduction_band_eV": 0.0, "hole_mass_mₑ": 19, "hole_masses_by_direction_mₑ": {"at 4° from b": 7.2, "at 4° from the normal to the bc plane": "over 50", "normal to the ab plane": "over 50"}, "hole_mass_within_layers_mₑ": 13, "hole_density_of_states_mass_mₑ": 12, "effective_density_of_valence_states_at_300_K_per_cm3": 1e+21, "valence_top_at": "zone-boundary point k = (0.5, 0.5, 0.5)", "distance_to_the_next_valence_band_eV": 0.0}, "ground_state": {"method": "r²SCAN+rVV10", "program": "dft", "energy_above_hull_meV_per_atom": 131, "magnetic_order": "none"}, "notes_on_the_results": {"notes": ["Holes, whose edge lies at the zone-boundary point k = (0.5, 0.5, 0.5): 7.20 mₑ at 4° from b, 66 at 4° from the normal to the bc plane and 2700 normal to the ab plane, with a harmonic mean of 19.4. Within the layers the mass runs from 7.20 mₑ at 4° from b to 66 at 4° from the normal to the bc plane, with a harmonic mean of 13.0, or 12.6 with the heavier counted as 50. Their density-of-states mass, with all bands and valleys, is 11.9 mₑ. At the edge's own wavevector, the next band lies 0.10 eV lower. Among the states within 0.1 eV of the edge, that vertical distance falls to zero."], "on_the_method": {"known_error": "We have no test on bands as narrow as its electrons' and holes', whose masses depend strongly on the functional, and whose real carriers often hop as small polarons."}}, "run_times": {"this_property": ["r²SCAN+rVV10 single point with band energies, 6 runs (70 atoms, 16 k-points): from 11 s (bands at 1 k-point) to 2.8 min (bands at 320 k-points) on 16 vCPUs (AMD EPYC), summing to 7.2 min.", "BoltzTraP2, band interpolation and Boltzmann transport (70 atoms, 12 bands, 314 irreducible k-points): 5 s on 4 vCPUs (AMD EPYC).", "Together these used 1.9 vCPU-hours."]}}